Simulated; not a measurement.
{"formula": "CsCr5Te8", "space_group": "C2/m", "property": "relaxed structure and formation energy", "method": {"name": "r²SCAN+rVV10", "program": "dft", "known_error": "On compounds with a large volume per atom in our tests, it missed measured formation enthalpies by 0.06 eV per atom and volumes by 1.7% on average. Its competing phases and elements may have used one too. Put on one zero, their energies agreed within 0.13 meV per atom in nine of ten, but about one magnetic run in fifty ended in another state."}, "notes": ["A learned potential took the relaxation's first steps, and DFT finished it. No distortion of lower symmetry was looked for, except any that an order of spins or orbitals brings, so the crystal may be unstable against one.", "The values with spin–orbit coupling rest on a further run, with no atom moved and the spins started along c. All the others leave it out.", "The hull is built from a list of measured and predicted phases of these elements, in the same method. Most of those were relaxed by a learned potential and then loosely by DFT, which in a few left the potential's cell as it was.", "In our tests the cohesive energies of 22 transition metals missed by 0.4 eV per atom on average, and a compound carries its elements' errors in proportion.", "The states at the Fermi level are averaged over about 0.1 eV.", "A label such as Cr1 counts that element's sites, in the structure's order.", "The formation energy is relative to bcc Cs, antiferromagnetic bcc Cr and trigonal Te.", "Our list of phases has no other structure of this formula, so none was compared.", "r²SCAN+rVV10 can give a metal moments that are too large, or that the real one lacks, and can choose the wrong order.", "r²SCAN's large moments on Cr made several metals' volumes over 5% too large in our tests."], "values": {"formation_energy_eV_per_atom": -0.591, "energy_above_hull_meV_per_atom": 0, "cohesive_energy_eV_per_atom": 3.42, "band_gap_eV": 0.0, "states_at_fermi_level_per_eV_per_atom": 0.21, "unenhanced_sommerfeld_coefficient_mJ_per_K2_per_mol_of_atoms": 0.5, "density_g_per_cm3": 6.1, "volume_Å3_per_atom": 27.49, "magnetic_order": "ferromagnetic", "kind_of_order_is_decided_in_this_method": true, "net_moment_μB_per_formula_unit": 15.0, "formation_energy_with_spin_orbit_eV_per_atom": -0.586, "band_gap_with_spin_orbit_eV": 0.0, "states_at_fermi_level_with_spin_orbit_per_eV_per_atom": 0.24, "dimensions_of_bonding": 3, "is_polar": false, "nearest_neighbours_Å": {"Cr–Te": 2.7, "Cs–Te": 3.84}, "neighbours": {"Cs": "10 Te (4 at 3.84, 2 at 3.97 and 4 at 4.04 Å) and 2 Cs at 3.99 Å", "Cr1": "6 Te (2 at 2.73 and 4 at 2.74 Å) [CrTe₆ octahedron, angles 86 to 94°]", "Cr2 and Cr3": "6 Te at 2.70 to 2.85 Å [CrTe₆ octahedron, angles 85 to 96°]", "Te1": "4 Cr (1 at 2.72, 2 at 2.74 and 1 at 2.79 Å) and 1 Cs at 3.97 Å", "Te2": "5 Cr (1 at 2.76, 2 at 2.82 and 2 at 2.85 Å)", "Te3 and Te4": "3 Cr at 2.70 to 2.73 Å and 2 Cs at 3.84 to 4.04 Å"}, "shortest_distances_of_other_pairs_Å": {"Cr–Cr": 3.26}, "lowest_mixture_of_other_formulas": [{"formula": "CsCr3Te5", "space_group": "C2/m", "share_of_atoms": 0.643, "formation_energy_eV_per_atom": -0.646, "structure_is_by_analogy": true}, {"formula": "Cr2Te3", "space_group": "P-31c", "share_of_atoms": 0.357, "formation_energy_eV_per_atom": -0.454, "structure_is_from": "the Materials Project"}], "energy_above_that_mixture_meV_per_atom": -13}, "structure": {"cell": {"a": 20.469, "b": 3.993, "c": 9.714, "beta": 104.17}, "sites": [["Cs", "2a", 0, 0, 0], ["Cr", "2d", 0, 0.5, 0.5], ["Cr", "4i", 0.1598, 0, 0.4853], ["Cr", "4i", 0.2041, 0, 0.8318], ["Te", "4i", 0.0735, 0, 0.6583], ["Te", "4i", 0.2607, 0, 0.3418], ["Te", "4i", 0.3291, 0, 0.0076], ["Te", "4i", 0.411, 0, 0.6688]], "relaxed_in": "r²SCAN+rVV10", "before_relaxation": {"source": "a calculated one from the Materials Project", "space_group": "C2/m", "cell": {"a": 20.671, "b": 4.026, "c": 9.815, "beta": 104.47}, "sites": [["Cs", "2a", 0, 0, 0], ["Cr", "2d", 0, 0.5, 0.5], ["Cr", "4i", 0.1601, 0, 0.485], ["Cr", "4i", 0.2042, 0, 0.8311], ["Te", "4i", 0.0741, 0, 0.6548], ["Te", "4i", 0.2608, 0, 0.3424], ["Te", "4i", 0.3279, 0, 0.0092], ["Te", "4i", 0.4111, 0, 0.6667]]}}, "notes_on_the_results": {"notes": ["Through its 6 Te, Cr1 shares edges with 6 Cr, and corners with 4 Cr (Cr–Te–Cr 131°). Through its 6 Te, Cr2 shares a face with 1 Cr, edges with 6 Cr, and corners with 4 Cr (Cr–Te–Cr 129 to 131°). Through its 6 Te, Cr3 shares a face with 1 Cr, edges with 4 Cr, and corners with 6 Cr (Cr–Te–Cr 129 to 131°). That count leaves out Cs.", "The relaxed crystal is itself among the listed phases, one from the Materials Project, and the Materials Project or the COD lists a sample in its space group."]}, "run_times": {"relaxation_and_ground_state": ["r²SCAN+rVV10 single point (14 atoms, 24 k-points, spin-polarised): 29 s on 4 vCPUs (AMD EPYC).", "r²SCAN+rVV10 single point, 35 runs (spin-polarised): from 14 s (14 atoms, 144 k-points, light settings) to 79 s (28 atoms, 160 k-points) on 16 vCPUs (AMD EPYC), summing to 17 min.", "r²SCAN+rVV10 relaxation, 2 runs (spin-polarised, 5 steps): 35 s (14 atoms, 120 k-points) and 60 s (28 atoms, 60 k-points) on 16 vCPUs (AMD EPYC).", "r²SCAN+rVV10 single point with band energies, 2 runs (14 atoms, 320 k-points, spin-polarised): 50 s (bands at 21 k-points) and 79 s (bands at 204 k-points) on 16 vCPUs (AMD EPYC).", "r²SCAN+rVV10 single point with density of states (14 atoms, 60 k-points, 480-point k-mesh for the density of states, spin-polarised): 41 s on 16 vCPUs (AMD EPYC).", "r²SCAN+rVV10+SOC single point with density of states (14 atoms, 60 k-points, 480-point k-mesh for the density of states): 19 min on 16 vCPUs (AMD EPYC).", "Together these used 11 vCPU-hours."]}}